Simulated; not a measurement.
{"series": "Mo through openings in monolayer 1H-WSe₂", "what_changes": "the opening", "about": "These values are gathered from the members' own records, and the series may have further members that aren't given here. A pair of members is compared in the methods that have both. The methods disagree on it if two put it in opposite orders, each by more than any stated margin, and it's otherwise too close to tell if one is within that margin. Signs are counted likewise. A percentage is null where the mean size is within the margin. Agreement between methods doesn't show that they're right.", "quantities": [{"quantity": "the barrier for one neutral atom to pass through, from where it lands on the upper face (0 where it falls into the opening; a low one can hide a deep trap, as it leaves out the energy to get away), in eV", "methods_and_checks": ["Plane-wave PAW DFT in our DFT code, on a neutral, free-standing sheet. r²SCAN+rVV10 (in TaS₂ and NbS₂, rev-vdW-DF2) relaxed the minima and paths, which the learned potential PET-MAD-S 1.6 proposed, and the other functionals are single points at its structures. The barriers are unchecked, as we found no measured one for a metal's passage through a known opening. Against related measurements, mostly on supported sheets or bulk crystals, r²SCAN+rVV10 missed two of our marks. Taking a top under the free atom's energy plus 0.3 eV as passable, it gave 4 of 5 reported outcomes (3 of them inferred with DFT's help), but not the only one that was blocked, Au at bilayer silica. For K on graphene it gave a binding 46% (0.46 eV) stronger, and a height just over 7% lower, than those on graphite, against marks of 25% and 7%. It met our marks on 6 bond lengths in graphene's holes (1.2% off on average; 4 are EXAFS fits of N-doped carbon powders) and on adatoms' sites and magnetism (5 of 6 right, but not Co's site). The search can miss a lower path or minimum. A second one, with other random starts and twice the effort, moved 5 of 58 random cases' barriers by over 0.1 eV: one down by 0.4 eV (53%), and four up by 8 to 14%. Another learned potential led DFT to a barrier over 0.1 eV lower in 2 of 27 (by 4 to 5%), and to such a deeper minimum in 1 of 28 (by 7% of its binding). Cells about twice as large moved 10 barriers by 0.05 eV on average (1.5% of their mean, but 45% of the smallest), and their binding energies by up to 7%, though the cases that depend most on the k-mesh weren't among them. In 4 cases VASP, on the same structures, differed by up to 0.02 eV in the barrier (at most 8%) and up to 0.13 eV in the binding energy (29% of that one)."], "members": [{"member": "O in place of one Se of the upper face", "note": "In r²SCAN+rVV10 the cell's moment is 6 μB at the upper landing and 2 at the top, so the barrier assumes that the spin changes freely on the way.", "r²SCAN+rVV10": 0.99, "HSE06+rVV10": 1.05, "rev-vdW-DF2": 0.31, "RPBE": 0.6}, {"member": "no defect", "note": "A trap lies on the path, out of which the atom has to climb about 1.4 eV in r²SCAN+rVV10, more than the barrier from above. In r²SCAN+rVV10 the cell's moment is 6 μB at the upper landing and 0 at the top, so the barrier assumes that the spin changes freely on the way.", "r²SCAN+rVV10": 1.22, "HSE06+rVV10": 1.4, "rev-vdW-DF2": 0.29, "RPBE": 0.91}, {"member": "one Se vacancy in the upper face", "note": "On the way from below the atom meets a trap, out of which it has to climb about 2.2 eV in r²SCAN+rVV10, more than the barrier from that side. The top is a crossing of two electronic states, and not a smooth saddle. Other functionals would put that crossing elsewhere, so their single points there are probably too low.", "r²SCAN+rVV10": 3.78, "HSE06+rVV10": 3.9, "rev-vdW-DF2": 3.65, "RPBE": 3.5}, {"member": "one W vacancy", "note": "A trap lies on the path, out of which the atom has to climb about 8.0 eV in r²SCAN+rVV10, more than the barrier from above. On the way from below the atom meets a trap, out of which it has to climb about 8.0 eV in r²SCAN+rVV10, more than the barrier from that side. A negative barrier means that those single points put the top's structure under the landing's, so that they show no barrier at that structure. In r²SCAN+rVV10 the opening holds the atom 11.3 eV more tightly than the perfect sheet does, so getting away costs more than passing.", "r²SCAN+rVV10": 0.01, "HSE06+rVV10": -0.04, "rev-vdW-DF2": 0.03, "RPBE": 0.03}, {"member": "two Se vacancies, one in each face and as close as they can be", "note": "In r²SCAN+rVV10 the cell's moment is 0 μB at the upper landing and 2 at the top, so the barrier assumes that the spin changes freely on the way. In r²SCAN+rVV10 the opening holds the atom 2.6 eV more tightly than the perfect sheet does, so getting away costs more than passing.", "r²SCAN+rVV10": 1.86, "HSE06+rVV10": 1.72, "rev-vdW-DF2": 2.06, "RPBE": 2.15}, {"member": "two neighbouring Se vacancies in the upper face", "note": "On the way from below the atom meets a trap, out of which it has to climb about 1.5 eV in r²SCAN+rVV10, more than the barrier from that side. A negative barrier means that those single points put the top's structure under the landing's, so that they show no barrier at that structure. In r²SCAN+rVV10 the cell's moment is 0 μB at the upper landing and 4 at the top, so the barrier assumes that the spin changes freely on the way. The top is a crossing of two electronic states, and not a smooth saddle. Other functionals would put that crossing elsewhere, so their single points there are probably too low.", "r²SCAN+rVV10": 3.53, "HSE06+rVV10": 3.57, "rev-vdW-DF2": 3.68, "RPBE": 3.44}, {"member": "a vacancy of one W and three of its Se neighbours (cut from the upper face)", "note": "A trap lies on the path, out of which the atom has to climb about 1.2 eV in r²SCAN+rVV10, more than the barrier from above. In r²SCAN+rVV10 the opening holds the atom 6.0 eV more tightly than the perfect sheet does, so getting away costs more than passing.", "r²SCAN+rVV10": 1.0, "HSE06+rVV10": 1.14, "rev-vdW-DF2": 0.89, "RPBE": 0.87}, {"member": "two neighbouring empty Se columns", "note": "In r²SCAN+rVV10 the opening holds the atom 3.9 eV more tightly than the perfect sheet does, so getting away costs more than passing.", "r²SCAN+rVV10": 1.22, "HSE06+rVV10": 1.18, "rev-vdW-DF2": 1.17, "RPBE": 1.32}, {"member": "a vacancy of one W and all its six Se neighbours", "note": "In r²SCAN+rVV10 the opening holds the atom 5.6 eV more tightly than the perfect sheet does, so getting away costs more than passing. ", "r²SCAN+rVV10": 0.45, "HSE06+rVV10": 0.13, "rev-vdW-DF2": 0.63, "RPBE": 0.66}], "agreement": {"margin": 0.1, "all methods": {"on_each_member's_sign": {"agree": 8, "disagree": 0, "too_close_to_tell": 1}, "on_each_pair's_order": {"agree": 28, "disagree": 4, "too_close_to_tell": 4}}, "HSE06+rVV10 against r²SCAN+rVV10": {"on_each_member's_sign": {"agree": 8, "disagree": 0, "too_close_to_tell": 1}, "on_each_pair's_order": {"agree": 33, "disagree": 0, "too_close_to_tell": 3}, "mean_difference": -0.00111, "mean_absolute_difference_as_percent_of_the_mean_size": 7.8, "mean_absolute_difference_in_changes_between_members_as_percent_of_their_mean_size": 12.5}, "rev-vdW-DF2 against r²SCAN+rVV10": {"on_each_member's_sign": {"agree": 8, "disagree": 0, "too_close_to_tell": 1}, "on_each_pair's_order": {"agree": 29, "disagree": 3, "too_close_to_tell": 4}, "mean_difference": -0.15, "mean_absolute_difference_as_percent_of_the_mean_size": 17.4, "mean_absolute_difference_in_changes_between_members_as_percent_of_their_mean_size": 29.6}, "RPBE against r²SCAN+rVV10": {"on_each_member's_sign": {"agree": 8, "disagree": 0, "too_close_to_tell": 1}, "on_each_pair's_order": {"agree": 31, "disagree": 0, "too_close_to_tell": 5}, "mean_difference": -0.0644, "mean_absolute_difference_as_percent_of_the_mean_size": 12.9, "mean_absolute_difference_in_changes_between_members_as_percent_of_their_mean_size": 19.7}}}, {"quantity": "the atom's binding energy in the deepest minimum that was found at the opening with the sheet's atoms in their places, from the free atom (positive where it binds), in eV", "methods_and_checks": ["Plane-wave PAW DFT in our DFT code, on a neutral, free-standing sheet. r²SCAN+rVV10 (in TaS₂ and NbS₂, rev-vdW-DF2) relaxed the minima and paths, which the learned potential PET-MAD-S 1.6 proposed, and the other functionals are single points at its structures. The barriers are unchecked, as we found no measured one for a metal's passage through a known opening. Against related measurements, mostly on supported sheets or bulk crystals, r²SCAN+rVV10 missed two of our marks. Taking a top under the free atom's energy plus 0.3 eV as passable, it gave 4 of 5 reported outcomes (3 of them inferred with DFT's help), but not the only one that was blocked, Au at bilayer silica. For K on graphene it gave a binding 46% (0.46 eV) stronger, and a height just over 7% lower, than those on graphite, against marks of 25% and 7%. It met our marks on 6 bond lengths in graphene's holes (1.2% off on average; 4 are EXAFS fits of N-doped carbon powders) and on adatoms' sites and magnetism (5 of 6 right, but not Co's site). The search can miss a lower path or minimum. A second one, with other random starts and twice the effort, moved 5 of 58 random cases' barriers by over 0.1 eV: one down by 0.4 eV (53%), and four up by 8 to 14%. Another learned potential led DFT to a barrier over 0.1 eV lower in 2 of 27 (by 4 to 5%), and to such a deeper minimum in 1 of 28 (by 7% of its binding). Cells about twice as large moved 10 barriers by 0.05 eV on average (1.5% of their mean, but 45% of the smallest), and their binding energies by up to 7%, though the cases that depend most on the k-mesh weren't among them. In 4 cases VASP, on the same structures, differed by up to 0.02 eV in the barrier (at most 8%) and up to 0.13 eV in the binding energy (29% of that one)."], "members": [{"member": "O in place of one Se of the upper face", "note": "In r²SCAN+rVV10 a minimum with an atom of the sheet out of its place lies 0.81 eV deeper.", "r²SCAN+rVV10": 1.67, "HSE06+rVV10": 1.63, "rev-vdW-DF2": 2.49, "RPBE": 1.24}, {"member": "no defect", "note": "In r²SCAN+rVV10 a minimum with an atom of the sheet out of its place lies 1.37 eV deeper.", "r²SCAN+rVV10": 0.87, "HSE06+rVV10": 1.24, "rev-vdW-DF2": 1.58, "RPBE": 0.15}, {"member": "one Se vacancy in the upper face", "note": "The top is a crossing of two electronic states, and not a smooth saddle. Other functionals would put that crossing elsewhere, so their single points there are probably too low.", "r²SCAN+rVV10": 3.66, "HSE06+rVV10": 3.83, "rev-vdW-DF2": 4.21, "RPBE": 3.11}, {"member": "one W vacancy", "r²SCAN+rVV10": 11.99, "HSE06+rVV10": 12.59, "rev-vdW-DF2": 12.41, "RPBE": 11.18}, {"member": "two Se vacancies, one in each face and as close as they can be", "r²SCAN+rVV10": 3.35, "HSE06+rVV10": 3.49, "rev-vdW-DF2": 4.14, "RPBE": 2.91}, {"member": "two neighbouring Se vacancies in the upper face", "note": "The top is a crossing of two electronic states, and not a smooth saddle. Other functionals would put that crossing elsewhere, so their single points there are probably too low.", "r²SCAN+rVV10": 4.13, "HSE06+rVV10": 4.15, "rev-vdW-DF2": 4.9, "RPBE": 3.71}, {"member": "a vacancy of one W and three of its Se neighbours (cut from the upper face)", "r²SCAN+rVV10": 6.72, "HSE06+rVV10": 6.76, "rev-vdW-DF2": 7.59, "RPBE": 6.61}, {"member": "two neighbouring empty Se columns", "r²SCAN+rVV10": 4.64, "HSE06+rVV10": 4.75, "rev-vdW-DF2": 5.31, "RPBE": 4.06}, {"member": "a vacancy of one W and all its six Se neighbours", "r²SCAN+rVV10": 6.34, "HSE06+rVV10": 5.81, "rev-vdW-DF2": 7.23, "RPBE": 6.43}], "agreement": {"margin": 0.1, "all methods": {"on_each_member's_sign": {"agree": 9, "disagree": 0}, "on_each_pair's_order": {"agree": 35, "disagree": 0, "too_close_to_tell": 1}}, "HSE06+rVV10 against r²SCAN+rVV10": {"on_each_member's_sign": {"agree": 9, "disagree": 0}, "on_each_pair's_order": {"agree": 36, "disagree": 0}, "mean_difference": 0.0978, "mean_absolute_difference_as_percent_of_the_mean_size": 4.7, "mean_absolute_difference_in_changes_between_members_as_percent_of_their_mean_size": 9.2}, "rev-vdW-DF2 against r²SCAN+rVV10": {"on_each_member's_sign": {"agree": 9, "disagree": 0}, "on_each_pair's_order": {"agree": 35, "disagree": 0, "too_close_to_tell": 1}, "mean_difference": 0.721, "mean_absolute_difference_as_percent_of_the_mean_size": 15.0, "mean_absolute_difference_in_changes_between_members_as_percent_of_their_mean_size": 4.8}, "RPBE against r²SCAN+rVV10": {"on_each_member's_sign": {"agree": 9, "disagree": 0}, "on_each_pair's_order": {"agree": 36, "disagree": 0}, "mean_difference": -0.441, "mean_absolute_difference_as_percent_of_the_mean_size": 9.6, "mean_absolute_difference_in_changes_between_members_as_percent_of_their_mean_size": 8.8}}}]}